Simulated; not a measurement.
{"formula": "Ti5NbFe6", "space_group": "Immm", "property": "magnetic ground state among collinear orders", "method": {"name": "r²SCAN", "program": "dft", "known_error": "On metals of V to Ni other than oxides and halides in our tests, it told rightly whether a magnet has a net moment or is an antiferromagnet in 82 of 96, made strong magnets' net moments 14% too large on average, and gave moments to 13 of 22 that have no magnetic order. Its competing phases and elements may have used any of our builds. Put on one zero, their energies agreed within 0.13 meV per atom in nine of ten, but about one magnetic run in fifty ended in another state."}, "notes": ["The moments are spins alone, and a site's is that within a sphere whose radius is about 0.4 of its atom's shortest bond.", "A label such as Ti1 counts that element's sites, in the structure's order.", "Moments that are too large can reverse the polarisation's sign, as they do in iron.", "r²SCAN puts the magnetic metals Cr, Fe and Co too low in energy beside many of their compounds, so one that has been made can seem unstable, most of all where that element is among its competing phases.", "In our tests r²SCAN made most magnetic metals' net moments too large, a few by over half. A weak moment can be several times too large, and even a large one may not be real."], "caution": "Some of these results are doubtful; see the notes after them.", "values": {"magnetic_order": "ferrimagnetic", "kind_of_order_is_decided_in_this_method": true, "net_moment_μB_per_formula_unit": 3.55, "magnetisation_T": 0.25, "site_moments_μB": {"Ti1": -0.88, "Ti2": -0.87, "Ti3": -0.88, "Nb": -0.63, "Fe1": 1.89, "Fe2": 1.91}, "spin_polarisation_at_fermi_level_percent": -3, "list_of_orders": [{"order": "the ground state's order (spins opposed in all of the Fe2–Ti2 pairs at 2.56 Å, all of the Fe1–Ti3 pairs at 2.58 Å, none of the Fe1–Fe1 pairs at 2.98 Å and none of the Fe2–Fe2 pairs at 2.98 Å)", "energy_meV_per_magnetic_atom": 0}, {"order": "spins opposed in none of the Fe2–Ti2 pairs at 2.56 Å, all of the Fe1–Ti3 pairs at 2.58 Å, none of the Fe1–Fe1 pairs at 2.98 Å and half of the Fe2–Fe2 pairs at 2.98 Å (0.2 μB on Ti, 0.3 μB on Nb and 0.7 to 1.0 μB on Fe)", "energy_meV_per_magnetic_atom": 28}, {"order": "spins opposed in none of the Fe1–Fe1 pairs at 2.98 Å and half of the Fe2–Fe2 pairs at 2.98 Å (no moment on Ti, no moment on Nb and 0.7 μB on Fe)", "energy_meV_per_magnetic_atom": 37}]}, "structure": {"cell": {"a": 4.268, "b": 6.025, "c": 12.807}, "sites": [["Ti", "2a", 0, 0, 0], ["Ti", "4i", 0, 0, 0.3313], ["Ti", "4j", 0.5, 0, 0.1665], ["Nb", "2d", 0.5, 0, 0.5], ["Fe", "4h", 0, 0.2501, 0.5], ["Fe", "8l", 0, 0.25, 0.1667]], "relaxed_in": "r²SCAN", "starting_structure": "a calculated one from the Alexandria database"}, "ground_state": {"method": "r²SCAN", "program": "dft", "energy_above_hull_meV_per_atom": 39}, "notes_on_the_results": {"notes": ["By their coarse meshes of k-points, the list's energies can be several meV off.", "The polarisation is averaged over about 0.1 eV, and is negative since it favours the minority spin.", "This is the lowest state found from 73 collinear starts. The list's distances and energies, per Fe, are from rougher runs with fewer k-points, on the structure relaxed from parallel spins. With the two compared states relaxed and with the full k-points, this state lies 7.4 meV per Fe below the state that parallel spins led to. Some spins of a parallel start turned over by themselves, so there is no relaxed parallel state to compare with. The list leaves out further states, from +47 up."]}}